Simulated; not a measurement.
{"formula": "Ta6PtAl", "space_group": "Pm-3", "property": "Bader charges", "method": {"name": "r²SCAN, with Bader's analysis of the density", "program": "our DFT code", "known_error": "In our tests on over 100 crystals, our DFT code's and VASP's mean charges of an element differed by 0.01 e in the median, and by about 0.3 e at most, in perchlorates, where our DFT code's match a calculation with all the electrons."}, "notes": ["A Bader charge is not an oxidation state: in a salt it's usually smaller, and in an alloy it also counts how the atoms share the space.", "Our own script averages the atoms' charges, and gives any maximum of the density on a bond between two like atoms of a non-metal or metalloid to those atoms.", "Electrons between the atoms, as in an electride, count as an atom's unless the density has a maximum there.", "The values leave out spin–orbit coupling."], "structure": {"cell": {"a": 5.168}, "sites": [["Ta", "6f", 0.2491, 0, 0.5], ["Pt", "1a", 0, 0, 0], ["Al", "1b", 0.5, 0.5, 0.5]], "relaxed_in": "r²SCAN", "starting_structure": "a calculated one, made by putting other elements into a structure from the Materials Project or the Crystallography Open Database and relaxing it with the learned potential PET-OMat"}, "values": {"mean_charges_e": {"Ta": 0.33, "Pt": -2.19, "Al": 0.22}, "mean_basin_volumes_Å3": {"Ta": 17.0, "Pt": 22.9, "Al": 13.0}}, "ground_state": {"method": "r²SCAN", "program": "our DFT code", "energy_above_hull_meV_per_atom": 35, "magnetic_order": "none"}, "run_times": {"this_property": ["Our DFT code, r²SCAN single point with Bader charges (8 atoms, 686 k-points): 23 s on 4 vCPUs (AMD EPYC)."]}}